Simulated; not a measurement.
{"formula": "CaRu2SiP", "space_group": "I4mm", "property": "electron–phonon coupling and superconductivity", "method": {"name": "Harmonic phonons and their coupling to the electrons by linear response in r²SCAN, without spin–orbit coupling, and then the isotropic Eliashberg equations, with an assumed μ* of 0.13, the conventional value (arXiv:cond-mat/9604124), which we take at the phonons' root mean square energy", "program": "dft", "known_error": "In our tests on 39 superconductors it gave 0.3 to 5.5 times the measured transition temperature, and typically 1.3 times, on 20 its λ was typically 1.5 times the value inferred from experiment, and a few metals that hardly superconduct, or don't, got transitions of up to 12 K."}, "notes": ["The mesh of phonons stands for a supercell 12 Å wide. The electrons' smearing of 0.4 eV, with which the phonons were calculated, can hide a weak charge-density wave. For the sums over the Fermi surface, the phonons and their coupling were interpolated onto a much denser mesh.", "Our own script gets the gap at 0 K, which is Δ and not 2Δ, from the isotropic transition by Mitrović's fit, the coherence length from that gap, and the penetration depth from λ and the plasma energy, as means over directions for a crystal without defects."], "caution": "Some of these results are doubtful; see the notes after them.", "structure": {"cell": {"a": 4.112, "c": 9.658}, "sites": [["Ca", "2a", 0, 0, 0], ["Ru", "4b", 0, 0.5, 0.2466], ["Si", "2a", 0, 0, 0.3674], ["P", "2a", 0, 0, 0.6344]], "relaxed_in": "r²SCAN", "starting_structure": "a calculated one from the Open Quantum Materials Database"}, "values": {"electron_phonon_coupling_lambda": 0.39, "lambda_by_the_element_that_moves": {"Ca": 0.08, "Ru": 0.18, "Si": 0.07, "P": 0.06}, "three_lowest_branches_share_of_lambda_percent": 38, "most_strongly_coupled_share_of_the_zone_that_gives_half_of_lambda_percent": 42, "superconducting_temperature_K": 0.37, "superconducting_temperature_at_other_mu_star_K": {"0.10": 0.91, "0.16": 0.11}, "superconducting_temperature_anisotropic_K": 0.52, "superconducting_temperature_by_mcmillans_formula_K": 0.44, "superconducting_temperature_by_allen_and_dynes_formula_K": 0.45, "superconducting_gap_meV": 0.057, "london_penetration_depth_nm": 58, "coherence_length_nm": 1100, "sommerfeld_coefficient_with_phonon_enhancement_mJ_per_K2_per_mol_of_formula_units": 9.3, "states_of_both_spins_at_fermi_level_per_eV_per_atom": 0.56, "plasma_energy_eV": 4.0, "root_mean_square_fermi_speed_1e6_m_per_s": 0.42, "coupling_weighted_logarithmic_mean_phonon_energy_meV": 23, "coupling_weighted_root_mean_square_phonon_energy_meV": 29, "lambda_times_mean_square_phonon_energy_meV2": 340, "phonon_energy_below_which_half_of_lambda_lies_meV": 23, "highest_phonon_energy_meV": 50}, "ground_state": {"method": "r²SCAN", "program": "dft", "energy_above_hull_meV_per_atom": 0, "magnetic_order": "none"}, "notes_on_the_results": {"notes": ["The density of states is averaged over much less than 0.1 eV, and a mean over that range differs from it.", "The anisotropic transition temperature is from equations that let the gap vary over the Fermi surface, and follow the density of states away from the Fermi level. At a quarter of that temperature, the middle 90% of the states at the Fermi level have gaps of 0.053 to 0.096 meV, a spread of 56% of their mean. With a transition under 1 K, that spread is unsure, and isn't among the values.", "With an eighth of the points on the mesh for the Fermi surface, λ comes out within 1%, and the transition within 0.1 K. The full mesh's density of states is within 3% of the converged one. The phonons' own mesh wasn't refined. At q = (0.5, 0, 0.5) in the reciprocal axes of the cell that is given, where a distortion would double the primitive cell, the phonons are merely interpolated, so an instability there could be missed."]}, "run_times": {"this_property": ["r²SCAN single point, 2 runs (5 atoms): 5 s (128 k-points) and 12 s (1,125 k-points) on 4 vCPUs (Intel Xeon).", "r²SCAN relaxation (5 atoms, 512 k-points, 4 steps): 14 s on 4 vCPUs (Intel Xeon).", "r²SCAN DFPT electron–phonon coupling with its ground state, Boltzmann resistivity and Eliashberg equations (5 atoms, 432 k-points, 16-point q-mesh, 16,000-point fine k- and q-mesh): 52 min on 16 vCPUs (Intel Xeon).", "Together these used 14 vCPU-hours."]}}